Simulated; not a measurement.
{"formula": "Rb2CeI4Br2", "space_group": "C2/m", "property": "orbital make-up of the electronic states", "method": {"name": "r²SCAN+rVV10, with Löwdin's projections of the states", "program": "our DFT code", "known_error": "In our tests on 61 crystals, our DFT code and VASP agreed within 0.05 eV on a centre and 1 point on a share nine times in ten, but another choice of orbitals often changes a share by 10 to 60% of itself, and typically moves a centre by 0.1 eV, or by 0.3 for an early metal's d and 0.7 for a metal's p."}, "notes": ["Our DFT code projects the states on free atoms' orbitals, made orthogonal by Löwdin's method, and our own script averages over energy, so counts and shares are approximate.", "A shell's centre is the mean energy of the middle 80% of its filled states, over all its element's atoms, and its marks are the means around their 10% and 90% points. Its count includes its share of the bonds, so a formally empty shell has one too.", "Energies are from the valence-band top, and states are counted down to −12 eV, or −17 for Rb 4p, Ce 5d, I 5p and Br 4p. A shell may have gaps between its marks, so its centre is a mean and needn't be a level. Weight in a distant band can pull a mark far out, and the centre too.", "The shares of the highest filled and the lowest empty state are means over any states that are degenerate with them. Those within 0.3 eV can differ, since a flatter band nearby can outweigh that state.", "The rest of the states lies in shells that aren't named, such as most elements' outer s, or in no orbital, as between the atoms. Most metals' empty p shells aren't projected on, so their neighbours' counts and shares take in part of that weight.", "The d shell of Ce is wide enough to take in part of the neighbours' states, so its weight in the filled states can be too high.", "These states are calculated without spin–orbit coupling, which would split Br 4p, Ce 4f, I 5p and Rb 4p.", "The remaining notes are on the crystal's structure and ground state.", "r²SCAN leaves the 4f electron of trivalent Ce at the Fermi level, which can make an insulator a metal. A partly filled 4f shell has several states in r²SCAN, and a calculation can end in one that is up to 0.1 eV per atom above the lowest."], "caution": "The crystal's structure or ground state is in some doubt; see the notes after the results.", "values": {"filled_shells": {"Rb 4p": {"electrons_per_atom": 6.0, "centre_eV": -10.01, "lower_mark_eV": -10.0, "upper_mark_eV": -10.0}, "Ce 5d": {"electrons_per_atom": 2.1, "centre_eV": null, "lower_mark_eV": null, "upper_mark_eV": -1.0}, "Ce 4f": {"electrons_per_atom": 1.0, "centre_eV": -0.77, "lower_mark_eV": -1.7, "upper_mark_eV": -0.3}, "I 5p": {"electrons_per_atom": 5.4, "centre_eV": -1.13, "lower_mark_eV": -2.3, "upper_mark_eV": -0.3}, "Br 4p": {"electrons_per_atom": 5.4, "centre_eV": -1.76, "lower_mark_eV": -2.7, "upper_mark_eV": -0.6}}, "shares_within_0.3_eV_of_the_valence_band_top_percent": {"I 5p": 85, "Br 4p": 9, "Ce 4f": 4, "Ce 5d": 1, "the rest": 1}, "shares_within_0.3_eV_of_the_conduction_band_bottom_percent": {"Ce 4f": 95, "I 5p": 3, "Br 4p": 1}, "shares_of_the_highest_filled_state_percent": {"I 5p": 92, "Br 4p": 6, "Ce 5d": 1}, "shares_of_the_lowest_empty_state_percent": {"Ce 4f": 100}}, "structure": {"cell": {"a": 13.415, "b": 8.266, "c": 6.693, "beta": 97.9}, "sites": [["Rb", "4i", 0.3449, 0, 0.7208], ["Ce", "2a", 0, 0, 0], ["I", "8j", 0.104, 0.2597, 0.7871], ["Br", "4i", 0.157, 0, 0.3096]], "relaxed_in": "r²SCAN+rVV10", "starting_structure": "a calculated one from the Alexandria database"}, "ground_state": {"method": "r²SCAN+rVV10", "program": "our DFT code", "energy_above_hull_meV_per_atom": 48, "magnetic_order": "none"}, "notes_on_the_results": {"notes": ["Part of Ce 5d lies far down, among the s bands, which pull its lower mark down to −11.5 eV, and can pull its centre too, which comes out at −2.84 eV, so neither is given as a value.", "The highest energy at which Rb 4p holds most of the states is −9.95 eV, and the next band begins 7.00 eV above that.", "The remaining notes are on the crystal's structure and ground state.", "At its size, the gap in r²SCAN+rVV10 is typically 20 to 40% too narrow, by our tests, and can be under half the real one.", "Its Ce comes out tetravalent, with no moment, which is doubtful in a compound without N, O, F or Cl: in our tests Ce was trivalent in all 30 such compounds that had a gap and a measured structure, though most of their formulas ask for that. So the real crystal, if it exists, may have moments on Ce, and then a narrower gap or none, whatever the method's usual error."]}, "run_times": {"this_property": ["Our DFT code, r²SCAN+rVV10 single point with density of states (9 atoms, 80 k-points, 576-point k-mesh for the density of states): 79 s on 16 vCPUs (Intel Xeon)."]}}